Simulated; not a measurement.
{"formula": "AlSb", "space_group": "P6_3mc", "property": "point defect", "of": {"defect": "N on Sb's site"}, "method": {"name": "r²SCAN+rVV10 supercell at one k-point, searched from several starting structures in PBEsol, corrected for its size, and set against HSE06's band edges", "program": "VASP 6.6.1, with our DFT code for the band edges and the permittivity, and pydefect 0.10.1 for the correction"}, "notes": ["Charges from +2 to −2 were calculated, in a supercell of 48 atoms whose images lie 11.2 Å apart. There, at one mean-value k-point, away from Γ, VASP relaxed 15 defect structures with PBEsol, and then, with r²SCAN+rVV10, the best at each charge that the defect held. A relaxation stops, often at its first step in the second functional, once it is predicted to gain under 4 meV more in the first or 8 meV in the second, and that gain is counted. One that runs out of steps may have up to 50 meV left. The size correction (after Kumagai and Oba) uses a static permittivity of 11.1 to 11.7 by axis.", "N₂ is taken as no richer than at 1000 K and 1 bar, and all else is at 0 K.", "An electron that might trap itself beside it wasn't sought. Only the nearest neighbours are listed, so longer bonds may be left out.", "The remaining notes are on the crystal's structure and ground state.", "The gap in r²SCAN+rVV10 is typically 20 to 30% too narrow, by our tests.", "With spin–orbit coupling a gap in r²SCAN+rVV10 is usually too narrow, so it needn't be nearer the real one than the gap without."], "caution": "Some of these results are doubtful; see the notes after them.", "structure": {"cell": {"a": 4.339, "c": 7.156}, "sites": [["Al", "2b", "1/3", "2/3", 0], ["Sb", "2b", "1/3", "2/3", 0.3736]], "relaxed_in": "r²SCAN+rVV10", "starting_structure": "a calculated one from the Materials Project"}, "values": {"host_band_gap_eV": 1.64, "stable_charges": [0, -1, -2], "transition_levels": [{"charges": "0/-1", "above_valence_band_eV": 1.26, "below_conduction_band_eV": 0.38}, {"charges": "-1/-2", "above_valence_band_eV": 1.58, "below_conduction_band_eV": 0.06}], "formation_energy_with_fermi_level_at_valence_band_top_eV": {"0": 3.02, "-1": 4.28, "-2": 5.86}, "formation_energy_with_fermi_level_in_mid_gap_eV": 3.02, "growth_for_these_energies": {"favours_the_defect": "most", "chemical_potentials_from_elements_at_0_K_eV": {"N": -2.9, "Sb": 0.0}, "in_equilibrium_with": ["solid AlN from the Materials Project"]}, "unpaired_electrons": {"0": 0, "-1": 1, "-2": 0}, "capture_of_a_carrier": {"charge_before": -1, "captures": "hole", "zero_phonon_line_eV": 1.26, "relaxation_energy_eV": 0.06, "mean_phonon_energy_meV": null, "huang_rhys_factor": null, "classical_barrier_to_nonradiative_capture_eV": null, "emission_peak_if_radiative_eV": 1.2, "emission_width_at_300_K_eV": 0.13}}, "ground_state": {"method": "r²SCAN+rVV10", "program": "our DFT code", "energy_above_hull_meV_per_atom": 7, "magnetic_order": "none"}, "notes_on_the_results": {"notes": ["Aligned by the mean electrostatic potential, HSE06's valence-band top lies 0.20 eV below r²SCAN+rVV10's, and its conduction-band bottom 0.05 eV above r²SCAN+rVV10's, whose gap is 1.39 eV with the supercell's settings. These values leave out spin–orbit coupling, which narrows the ground state's gap by 0.22 eV. Unless it is said below, a deep level stays put while those edges move, so its depth changes by that edge's shift.", "At a charge of 0, it has 4 Al at 2.03 Å, where Sb had 4 Al at 2.67 Å. At a charge of −1, with one unpaired electron and 46% of the atoms' spin on one N and four Al, it has 4 Al at 2.02 Å, where Sb had 4 Al at 2.67 Å. At a charge of −2, it has 4 Al at 1.99 Å, where Sb had 4 Al at 2.67 Å, and 4 Al atoms have moved 0.6 to 0.7 Å towards the defect's site.", "At a charge of −1 the defect can capture a hole from the valence-band top, which frees 1.26 eV. The atoms then move, by 1.4 amu^½ Å in mass-weighted distance, and give 0.06 eV to phonons, so the emission peaks at 1.20 eV. They relax too little within the cell for the phonons' energy to be told from noise, but by a classical estimate the band is 0.13 eV wide at half its height at 300 K. As it came, that energy is 29 meV, for a Huang–Rhys factor of 2.1, which is only for information. The two states' parabolas cross 6.0 eV up, which is the classical barrier to capture without light. Any error in HSE06's gap passes into these energies. With so little relaxation the barrier can't be told from noise either. In our tests in GaN, this method's emission peaks were 0.15 to 0.9 eV too low.", "That near the conduction-band bottom, and at so high a charge, (−1/−2) may not lie in the gap at all, given the error of the correction for the cell's size.", "The remaining notes are on the crystal's structure and ground state.", "The crystal lies 7 meV per atom above another structure of this formula, a measured one (COD 9008832) in space group F-43m."], "on_the_method": {"known_error": "This sort of defect wasn't checked systematically, but donors' levels deeper than 0.1 eV were 0.4 eV from measured ones on average, and anion vacancies' 0.6 eV; formation energies were 0.5 eV off for Schottky and Frenkel pairs, nearly all in halides, and a like calculation of neutral oxygen vacancies was 0.8 eV off."}}, "run_times": {"this_property": ["Our DFT code, r²SCAN single point, 2 runs (4 atoms): 5 s (108 k-points) and 6 s (486 k-points) on 4 vCPUs (AMD EPYC).", "Our DFT code, r²SCAN single point with band energies, 3 runs (4 atoms): from 5 s (108 k-points, bands at 23 k-points) to 9 s (196 k-points, bands at 4 k-points) on 4 vCPUs, summing to 22 s.", "Our DFT code, HSE06 single point with band energies (4 atoms, 144 k-points, bands at 1 k-point): 10 s on 16 vCPUs (AMD EPYC).", "Our DFT code, r²SCAN DFPT Γ-point phonons, permittivity and Born charges with their ground state (4 atoms, 245 k-points, 600-point k-mesh for the density and further k-points of its own for the field's response): 1.9 min on 4 vCPUs (Intel Xeon).", "pydefect, finite-size charge corrections, 15 runs: 2 to 3 s each on 4 vCPUs (AMD EPYC), summing to 37 s.", "Its runs, timed or not, include those on the perfect crystal, and any on an element, but not those behind its hull of competing phases."]}}